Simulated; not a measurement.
{"material": "amorphous Si₅₃Y₃₀La₁₇ oxide", "nominal_atomic_percent": {"La": 6.15, "O": 63.83, "Si": 19.17, "Y": 10.85}, "how_its_cells_were_made": "The learned potential PET-MAD-S 1.6 cooled 6 melts of about 100 atoms (starting temperature 3700 to 4200 K) at 81 to 92 K/ps, with its pressure corrected to DFT's, to 45% of their starting temperature, and then to 300 K in a few ps. VASP, in r²SCAN+rVV10 without spin, then relaxed each glass's atoms and volume at 0 K. Springs kept the hot anions from pairing. So fast a quench leaves more disorder than a real glass has, and the composition may really crystallise or unmix.", "cell": "Number 3 of 6. One cell's values scatter about the glass's.", "atoms_in_the_cell": {"La": 6, "O": 62, "Si": 19, "Y": 10}, "structure": {"method": "A learned potential's quench, last relaxed in r²SCAN+rVV10 by our DFT code.", "cubic_cell_side_angstrom": 11.119, "positions_angstrom": {"La": [[10.3, 6.19, 7.19], [0.19, 0.02, 10.52], [8.15, 9.78, 3.89], [6.77, 5.73, 4.71], [10.74, 7.22, 0.44], [9.62, 2.02, 3.74]], "O": [[10.92, 6.33, 4.84], [3.28, 2.69, 4.55], [3.96, 9.32, 8.24], [4.86, 4.61, 10.0], [10.94, 5.79, 9.49], [3.85, 5.5, 7.92], [9.35, 0.03, 0.32], [1.44, 9.8, 8.66], [5.73, 7.52, 3.16], [0.8, 0.96, 2.85], [4.73, 4.83, 5.09], [4.24, 1.81, 7.07], [10.85, 3.53, 7.55], [10.37, 8.56, 7.72], [7.43, 2.04, 0.51], [4.26, 2.51, 0.06], [6.83, 10.53, 0.53], [8.93, 2.06, 6.07], [0.97, 6.96, 2.4], [2.56, 5.12, 3.97], [5.43, 7.23, 8.97], [4.22, 10.84, 0.11], [2.06, 1.08, 0.57], [10.01, 3.73, 2.24], [0.95, 8.93, 11.08], [10.16, 11.06, 4.55], [10.23, 1.14, 8.68], [1.95, 3.27, 2.03], [8.32, 5.04, 0.53], [1.12, 1.49, 6.63], [9.55, 6.23, 2.57], [2.94, 1.07, 9.31], [3.24, 6.67, 10.3], [6.21, 9.82, 5.3], [5.38, 10.29, 2.69], [3.5, 1.1, 2.66], [0.76, 5.16, 0.65], [2.65, 7.76, 4.42], [4.58, 4.03, 2.49], [8.5, 7.4, 4.7], [7.58, 4.37, 2.98], [2.07, 4.06, 6.75], [8.15, 0.55, 2.57], [5.48, 1.4, 4.76], [2.45, 9.26, 2.49], [3.47, 6.85, 1.96], [5.6, 5.97, 0.9], [8.44, 4.79, 6.29], [1.03, 9.84, 6.21], [3.28, 11.04, 4.98], [6.53, 3.09, 6.59], [8.49, 3.19, 8.43], [10.33, 8.65, 3.35], [5.0, 8.57, 0.73], [6.57, 9.08, 7.8], [1.48, 7.34, 7.25], [6.47, 0.54, 7.15], [1.99, 4.0, 9.91], [8.46, 10.13, 6.3], [4.77, 7.67, 6.3], [0.22, 3.38, 4.9], [10.62, 3.23, 10.18]], "Si": [[0.83, 8.8, 7.49], [0.51, 4.53, 10.28], [4.4, 6.03, 9.34], [5.14, 8.3, 7.76], [6.93, 10.18, 6.69], [7.94, 0.59, 0.93], [3.49, 1.17, 10.83], [5.08, 7.2, 1.7], [3.93, 1.24, 4.22], [8.82, 4.8, 2.01], [0.86, 3.08, 6.35], [5.38, 10.15, 1.11], [10.02, 2.73, 8.75], [5.68, 1.72, 6.37], [8.15, 3.27, 6.82], [9.91, 7.18, 3.92], [2.33, 7.68, 2.82], [3.84, 4.12, 3.93], [2.05, 1.67, 2.12]], "Y": [[2.96, 6.14, 6.01], [4.46, 9.11, 4.3], [10.23, 0.09, 6.71], [0.62, 4.81, 3.13], [2.76, 0.06, 7.3], [3.01, 8.83, 10.29], [3.2, 4.69, 0.7], [3.48, 3.39, 8.45], [0.94, 10.14, 3.95], [6.32, 3.87, 0.73]]}}, "density": {"method": "The volume that VASP's r²SCAN+rVV10 gave after the learned potential's quench.", "known_error": "It was 4% from the measured density (root mean square) in 45 oxide glasses and dense films.", "g_per_cm3": 3.92}, "thermal_conductivity": {"method": "Calculated by the harmonic theory of Allen and Feldman, in r²SCAN+rVV10 without spin, by our plane-wave PAW DFT code. That relaxed the cell's atoms again at its volume, to 0.003 eV/Å, and found its force constants by perturbation theory, at 500 eV and Γ. They were interpolated to 4×4×4 wavevectors, with the long-ranged forces of the Born charges. A mode's diffusivity sums its couplings to the others by the heat flux, and we gave that sum's delta function a Gaussian's standard deviation of 1.3 meV, which is four spacings of the lower half of the modes. The modes have Bose–Einstein statistics, and the structure is frozen at every temperature. Anharmonicity, the long free paths of sound waves, any electrons' heat and a film's interfaces are left out.", "known_error": "It usually reads low, and it failed its check on films. For about 55 bulk oxide glasses at room temperature, it gave a median 0.8 of the measured value, and 0.65 to 1.1 for eight in ten. About a quarter of those were measured as diffusivities, which we multiplied by our own heat capacities. For 19 oxide and nitride films the median was 0.8 too, but that range was 0.5 to 1.6, and it predicted the changes between one laboratory's films no better than assuming none. In–Zn and In–Ga–Zn oxides read 0.45 to 0.75, and no oxide of Hf or Zr could be checked. Other temperatures are nearly unchecked, and the cold values can be much lower still, as Si₃N₄'s was at 100 K.", "cautions": ["Some of these results are doubtful; see the notes after them."], "at_300_k_w_per_m_k": 0.655, "along_x_y_and_z_at_300_k_w_per_m_k": [0.638, 0.744, 0.583], "by_temperature_w_per_m_k": {"100 K": 0.366, "150 K": 0.483, "200 K": 0.56, "250 K": 0.614, "300 K": 0.655, "400 K": 0.71, "500 K": 0.744, "600 K": 0.767}, "notes_on_the_results": {"cautions": ["In this cell, some interpolated modes away from Γ are imaginary, and are left out."]}}, "dielectric_response": {"method": "Perturbation theory in r²SCAN+rVV10 by our DFT code, on a shifted 2×2×2 mesh, with the ions' part from the harmonic modes at Γ. One soft mode can dominate that part in a cell.", "known_error": "These weren't themselves checked against measurements. In 356 oxide cells both constants were a median 2% above those of a method in VASP, whose static constant erred by about 25% against measured oxides. That one was 1.6 to 1.8 times too high for five of nine films with much La or Zr, and only 0.4 to 0.6 of the four highest measured constants, those of Nb₂O₅, SrTa₂O₆, LaLuO₃ and a bismuth borate.", "electronic_dielectric_constant": 2.98, "static_dielectric_constant": 13.0, "mean_born_charges_e": {"La": 3.93, "O": -1.94, "Si": 3.16, "Y": 3.69}}, "run_times": ["r²SCAN+rVV10 relaxation, perturbation theory with a field and Allen–Feldman sums in our DFT code (97 atoms): 468 s on 16 vCPUs (AMD EPYC)."]}